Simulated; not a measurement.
{"formula": "CsTlSnBr6", "space_group": "P312", "property": "Mössbauer parameters", "of": {"nucleus": "119Sn"}, "method": {"name": "r²SCAN+rVV10", "program": "dft", "known_error": "In our tests its isomer shifts missed 27 measured ones by 0.12 mm/s on average, and its splittings were typically a quarter off, and too large for tin(II)."}, "notes": ["The parameters are for atoms at rest. Velocities are for the γ ray of 23.87 keV. The splitting has the sign of eQVzz, for the excited level's tabulated quadrupole moment Q of −132 mb (Stone, IAEA, INDC(NDS)-0833, 2021).", "The isomer shift is against CaSnO₃ or SnO₂, from the density at the nucleus by a straight line that is fitted to the measured shifts of 27 sites. How well it ranks similar crystals hasn't been tested.", "Spin–orbit coupling is left out, which can move the gradients at and beside Tl and Sn. In our tests it moved some heavy elements' by next to nothing, and Bi's in Bi₂Se₃ by over half.", "The remaining notes are on the crystal's structure and ground state.", "Without spin–orbit coupling, the gap in r²SCAN+rVV10 of a halide of Tl or Pb is typically about 10% too narrow."], "structure": {"cell": {"a": 7.997, "c": 6.821}, "sites": [["Cs", "1a", 0, 0, 0], ["Tl", "1d", "1/3", "2/3", 0.5], ["Sn", "1f", "2/3", "1/3", 0.5], ["Br", "6l", 0.4051, 0.0617, 0.7241]], "relaxed_in": "r²SCAN+rVV10", "starting_structure": "a calculated one from the Alexandria database"}, "values": {"sites": {"Sn": {"isomer_shift_mm_per_s": 1.03, "quadrupole_splitting_mm_per_s": 0.0, "Vzz_1e21_V_per_m2": -0.043, "asymmetry": 0, "Vzz_axis": "along c"}}}, "ground_state": {"method": "r²SCAN+rVV10", "program": "dft", "energy_above_hull_meV_per_atom": 123, "magnetic_order": "none"}, "notes_on_the_results": {"notes": ["By Löwdin's projections, Sn's valence shell holds 1.17 s and 1.86 p electrons, of which the p orbital along the axis of Vzz holds 0.62 electrons, and the two across it 0.62 each on average. These counts move charge from anions to cations, so they compare only between sites with like neighbours, and to about 0.03 electron. In our tests an imbalance of under 0.2 electron followed the gradient poorly. In a few test crystals an s electron was worth about +3.6 mm/s of shift, and a p electron −0.4."]}, "run_times": {"this_property": ["r²SCAN+rVV10 single point with electric field gradients (9 atoms, 150 k-points): 56 s on 4 vCPUs (Intel Xeon).", "r²SCAN+rVV10 single point (9 atoms, 150 k-points): 44 s on 4 vCPUs (Intel Xeon).", "Together these used 6.7 vCPU-minutes."]}}